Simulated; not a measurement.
{"formula": "La3TiAs5", "space_group": "P6_3/mcm", "property": "shifts of the vibrations at Γ with pressure", "method": {"name": "harmonic modes at Γ, from force constants by perturbation theory in r²SCAN, in cells with 2% less and more volume, with the shape and atoms relaxed", "program": "The DFT code, with our own scripts for the modes and their slopes", "known_error": "In our only test on a metal, Sb, the slope was nearly twice the measured one, while in 14 insulators without moments, half of 62 measured slopes, all under 10 cm⁻¹ per GPa, were met within 0.4."}, "notes": ["A Grüneisen parameter is −d ln ν/d ln V, and a slope is that times the frequency over the bulk modulus, both at zero pressure and 0 K.", "A line whose frequency is imaginary or zero is given no shift.", "In our tests, two codes' Grüneisen parameters differed by up to 0.15 for lines above 170 cm⁻¹, and mostly by up to 0.4 for those from 90 to 150, and none under 90 was compared. For a line near 90 cm⁻¹ that pressure softens fast, they were −5.9 and −4.4.", "A negative frequency is an imaginary one.", "The k-points can move a metal's low modes far: in our tests a denser mesh raised one by half in one metal, and made a large imaginary one real in another."], "caution": "Some of these results are doubtful; see the notes after them.", "values": {"highest_mode_slope_cm-1_per_GPa": null, "highest_mode_gruneisen_parameter": null, "least_gruneisen_parameter_of_modes_from_50_cm-1": null, "modes": [{"frequency_cm-1": -42, "symmetry": "A2g", "allowed_in": "neither Raman nor infrared", "gruneisen_parameter": null, "slope_cm-1_per_GPa": null, "kinetic_energy_and_motion": "As 57%, La 43%"}, {"frequency_cm-1": 71, "symmetry": "B1u", "allowed_in": "neither Raman nor infrared", "gruneisen_parameter": null, "slope_cm-1_per_GPa": null, "kinetic_energy_and_motion": "As 83%, La 17%"}, {"frequency_cm-1": 83, "symmetry": "E2u", "allowed_in": "neither Raman nor infrared", "gruneisen_parameter": null, "slope_cm-1_per_GPa": null, "kinetic_energy_and_motion": "La 95%"}, {"frequency_cm-1": 86, "symmetry": "A2u", "allowed_in": "infrared", "gruneisen_parameter": null, "slope_cm-1_per_GPa": null, "kinetic_energy_and_motion": "Ti 49%, As 32%, La 20%"}, {"frequency_cm-1": 86, "symmetry": "E2g", "allowed_in": "Raman", "gruneisen_parameter": null, "slope_cm-1_per_GPa": null, "kinetic_energy_and_motion": "La 87%"}, {"frequency_cm-1": 90, "symmetry": "E1u", "allowed_in": "infrared", "gruneisen_parameter": null, "slope_cm-1_per_GPa": null, "kinetic_energy_and_motion": "La 63%, As 25%"}, {"frequency_cm-1": 97, "symmetry": "E2g", "allowed_in": "Raman", "gruneisen_parameter": null, "slope_cm-1_per_GPa": null, "kinetic_energy_and_motion": "La 63%, As 37%"}, {"frequency_cm-1": 106, "symmetry": "A2g", "allowed_in": "neither Raman nor infrared", "gruneisen_parameter": null, "slope_cm-1_per_GPa": null, "kinetic_energy_and_motion": "As 67%, La 33%"}, {"frequency_cm-1": 107, "symmetry": "B1g", "allowed_in": "neither Raman nor infrared", "gruneisen_parameter": null, "slope_cm-1_per_GPa": null, "kinetic_energy_and_motion": "As 100%"}, {"frequency_cm-1": 108, "symmetry": "E1g", "allowed_in": "Raman", "gruneisen_parameter": null, "slope_cm-1_per_GPa": null, "kinetic_energy_and_motion": "La 74%, As 26%"}, {"frequency_cm-1": 109, "symmetry": "B2u", "allowed_in": "neither Raman nor infrared", "gruneisen_parameter": null, "slope_cm-1_per_GPa": null, "kinetic_energy_and_motion": "La 79%, As 21%"}, {"frequency_cm-1": 111, "symmetry": "A2u", "allowed_in": "infrared", "gruneisen_parameter": null, "slope_cm-1_per_GPa": null, "kinetic_energy_and_motion": "As 68%, Ti 30%; stretches Ti–As"}, {"frequency_cm-1": 113, "symmetry": "B1u", "allowed_in": "neither Raman nor infrared", "gruneisen_parameter": null, "slope_cm-1_per_GPa": null, "kinetic_energy_and_motion": "La 81%, As 19%"}, {"frequency_cm-1": 124, "symmetry": "E1u", "allowed_in": "infrared", "gruneisen_parameter": null, "slope_cm-1_per_GPa": null, "kinetic_energy_and_motion": "As 54%, La 38%"}, {"frequency_cm-1": 124, "symmetry": "A2u", "allowed_in": "infrared", "gruneisen_parameter": null, "slope_cm-1_per_GPa": null, "kinetic_energy_and_motion": "As 55%, La 29%, Ti 16%"}, {"frequency_cm-1": 129, "symmetry": "B2g", "allowed_in": "neither Raman nor infrared", "gruneisen_parameter": null, "slope_cm-1_per_GPa": null, "kinetic_energy_and_motion": "La 94%"}, {"frequency_cm-1": 132, "symmetry": "A1g", "allowed_in": "Raman", "gruneisen_parameter": null, "slope_cm-1_per_GPa": null, "kinetic_energy_and_motion": "La 100%"}, {"frequency_cm-1": 134, "symmetry": "E2u", "allowed_in": "neither Raman nor infrared", "gruneisen_parameter": null, "slope_cm-1_per_GPa": null, "kinetic_energy_and_motion": "As 79%, Ti 20%"}, {"frequency_cm-1": 135, "symmetry": "E1g", "allowed_in": "Raman", "gruneisen_parameter": null, "slope_cm-1_per_GPa": null, "kinetic_energy_and_motion": "As 91%"}, {"frequency_cm-1": 143, "symmetry": "E2g", "allowed_in": "Raman", "gruneisen_parameter": null, "slope_cm-1_per_GPa": null, "kinetic_energy_and_motion": "As 74%, La 26%"}, {"frequency_cm-1": 153, "symmetry": "E1u", "allowed_in": "infrared", "gruneisen_parameter": null, "slope_cm-1_per_GPa": null, "kinetic_energy_and_motion": "As 75%, La 25%"}, {"frequency_cm-1": 157, "symmetry": "E2u", "allowed_in": "neither Raman nor infrared", "gruneisen_parameter": null, "slope_cm-1_per_GPa": null, "kinetic_energy_and_motion": "As 97%"}, {"frequency_cm-1": 161, "symmetry": "E1g", "allowed_in": "Raman", "gruneisen_parameter": null, "slope_cm-1_per_GPa": null, "kinetic_energy_and_motion": "As 83%, La 17%"}, {"frequency_cm-1": 161, "symmetry": "E2g", "allowed_in": "Raman", "gruneisen_parameter": null, "slope_cm-1_per_GPa": null, "kinetic_energy_and_motion": "As 94%"}, {"frequency_cm-1": 163, "symmetry": "B1u", "allowed_in": "neither Raman nor infrared", "gruneisen_parameter": null, "slope_cm-1_per_GPa": null, "kinetic_energy_and_motion": "As 94%"}, {"frequency_cm-1": 172, "symmetry": "A2g", "allowed_in": "neither Raman nor infrared", "gruneisen_parameter": null, "slope_cm-1_per_GPa": null, "kinetic_energy_and_motion": "As 77%, La 23%"}, {"frequency_cm-1": 176, "symmetry": "B2g", "allowed_in": "neither Raman nor infrared", "gruneisen_parameter": null, "slope_cm-1_per_GPa": null, "kinetic_energy_and_motion": "As 94%"}, {"frequency_cm-1": 182, "symmetry": "B2u", "allowed_in": "neither Raman nor infrared", "gruneisen_parameter": null, "slope_cm-1_per_GPa": null, "kinetic_energy_and_motion": "As 79%, La 21%"}, {"frequency_cm-1": 184, "symmetry": "E1u", "allowed_in": "infrared", "gruneisen_parameter": null, "slope_cm-1_per_GPa": null, "kinetic_energy_and_motion": "As 79%, La 21%"}, {"frequency_cm-1": 189, "symmetry": "A1g", "allowed_in": "Raman", "gruneisen_parameter": null, "slope_cm-1_per_GPa": null, "kinetic_energy_and_motion": "As 100%; stretches Ti–As"}, {"frequency_cm-1": 193, "symmetry": "E2g", "allowed_in": "Raman", "gruneisen_parameter": null, "slope_cm-1_per_GPa": null, "kinetic_energy_and_motion": "As 82%, La 18%"}, {"frequency_cm-1": 218, "symmetry": "E2u", "allowed_in": "neither Raman nor infrared", "gruneisen_parameter": null, "slope_cm-1_per_GPa": null, "kinetic_energy_and_motion": "Ti 79%, As 20%; stretches Ti–As"}, {"frequency_cm-1": 258, "symmetry": "E1u", "allowed_in": "infrared", "gruneisen_parameter": null, "slope_cm-1_per_GPa": null, "kinetic_energy_and_motion": "Ti 75%, As 22%; stretches Ti–As"}, {"frequency_cm-1": 295, "symmetry": "B1u", "allowed_in": "neither Raman nor infrared", "gruneisen_parameter": null, "slope_cm-1_per_GPa": null, "kinetic_energy_and_motion": "Ti 95%; stretches Ti–As"}], "bulk_modulus_GPa": 74, "percent_change_of_axes_for_1_percent_of_volume": {"a": 0.32, "c": 0.37}}, "structure": {"cell": {"a": 9.021, "c": 5.969}, "sites": [["La", "6g", 0.3802, 0, 0.25], ["Ti", "2b", 0, 0, 0], ["As", "4d", "1/3", "2/3", 0], ["As", "6g", 0.7593, 0, 0.25]], "relaxed_in": "r²SCAN", "starting_structure": "a calculated one from the Open Quantum Materials Database"}, "ground_state": {"method": "r²SCAN", "program": "dft", "energy_above_hull_meV_per_atom": 23, "magnetic_order": "none"}, "notes_on_the_results": {"notes": ["In frozen waves, with the same functional and other k-points, the mode nearest to the one at 42i cm⁻¹ lies at 66i, so that frequency is doubtful.", "In frozen waves, with the same functional and other k-points, the mode nearest to the one at 71 cm⁻¹ lies at 82, so that frequency is doubtful.", "If it's really a metal, free electrons largely hide the infrared lines.", "An imaginary frequency means that in r²SCAN the crystal would distort along that vibration. Moving the atoms along the vibration at 42i cm⁻¹ would lower the space group to P6_3/m.", "No shift counts as a value, since the structure is unstable as calculated.", "Its harmonic spectrum, by frozen waves, has a mode of 66i cm⁻¹ at Γ, so the crystal may distort at 0 K, and all of this is for the undistorted structure."]}, "run_times": {"this_property": ["r²SCAN relaxation in a fixed cell, 7 runs (18 atoms, 324 k-points): from 19 s (2 steps) to 39 s (4 steps) on 16 vCPUs (AMD EPYC), summing to 3.1 min.", "r²SCAN DFPT Γ-point phonons with their ground state, 3 runs (18 atoms, 324 k-points): 56 to 65 min each on 16 vCPUs (AMD EPYC), summing to 3.0 h.", "Together these used 49 vCPU-hours."]}}